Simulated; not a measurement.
{"formula": "SrNi3Zn2", "space_group": "P6/mmm", "property": "orbital make-up of the electronic states", "method": {"name": "r²SCAN, with Löwdin's projections of the states", "program": "our DFT code", "known_error": "In our tests on 61 crystals, our DFT code and VASP agreed within 0.05 eV on a centre and 1 point on a share nine times in ten, but another choice of orbitals often changes a share by 10 to 60% of itself, and typically moves a centre by 0.1 eV, or by 0.3 for an early metal's d and 0.7 for a metal's p."}, "notes": ["Our DFT code projects the states on free atoms' orbitals, made orthogonal by Löwdin's method, and our own script averages over energy, so counts and shares are approximate.", "A shell's centre is the mean energy of the middle 80% of its filled states, over all its element's atoms, and its marks are the means around their 10% and 90% points. Its count includes its share of the bonds, so a formally empty shell has one too.", "In our tests against measurement (in arXiv:1505.05245 and arXiv:2007.11150), r²SCAN put the d states of Zn and Cd 1.6 to 3.2 eV too high.", "Energies are from the Fermi level, and states are counted down to −12 eV, or −17 for Zn 3d. A shell may have gaps between its marks, so its centre is a mean and needn't be a level. Weight in a distant band can pull a mark far out, and the centre too.", "Densities of states are of both spins, and are converged to about 5%, except beside narrow peaks and in dips. Those at the Fermi level are averaged over about 0.1 eV, so beside a steep edge they take in its tail.", "The rest of the states lies in shells that aren't named, such as most elements' outer s, or in no orbital, as between the atoms. Most metals' empty p shells aren't projected on, so their neighbours' counts and shares take in part of that weight.", "The empty d shell of Sr is projected on for the shares, and not for the counts.", "The d shell of Sr is wide enough to take in part of the neighbours' states, so its weight at the Fermi level can be too high."], "values": {"filled_shells": {"Ni 3d": {"electrons_per_atom": 9.1, "centre_eV": -1.5, "lower_mark_eV": -2.7, "upper_mark_eV": -0.7}, "Zn 3d": {"electrons_per_atom": 10.0, "centre_eV": -7.34, "lower_mark_eV": -7.5, "upper_mark_eV": -7.0}}, "states_at_the_fermi_level_per_eV_per_atom": 0.48, "mean_states_per_eV_per_atom_in_ranges_from_the_fermi_level": {"−1.5 to 0 eV": 1.73, "−0.3 to 0 eV": 0.6, "0 to 0.3 eV": 0.41, "0 to 1.5 eV": 0.45}, "shares_at_the_fermi_level_percent": {"Ni 3d": 57, "Sr 4d": 12, "Zn 3d": 1, "the rest": 31}, "states_at_the_fermi_level_per_eV_per_atom_of_its_element": {"Sr 4d": 0.33, "Ni 3d": 0.54, "Zn 3d": 0.011}}, "structure": {"cell": {"a": 5.265, "c": 3.832}, "sites": [["Sr", "1a", 0, 0, 0], ["Ni", "3g", 0.5, 0, 0.5], ["Zn", "2c", "1/3", "2/3", 0]], "relaxed_in": "r²SCAN", "starting_structure": "a calculated one from the Open Quantum Materials Database"}, "ground_state": {"method": "r²SCAN", "program": "our DFT code", "energy_above_hull_meV_per_atom": 8, "magnetic_order": "none"}, "notes_on_the_results": {"notes": ["Within 1.5 eV of the Fermi level the density of states, per eV and atom and averaged over about 0.1 eV, is highest (3.23) at −0.85 eV. It stays above half of that from −2.08 to −0.68 eV, which reaches beyond those 1.5 eV. Within 1.5 eV of the Fermi level it is lowest (0.30) at +0.80 eV."]}, "run_times": {"this_property": ["Our DFT code, r²SCAN single point with density of states, 2 runs (6 atoms, 576 k-points, 3,825-point k-mesh for the density of states): 30 to 32 s each on 4 vCPUs (AMD EPYC).", "Of these, the runs added for the analysis of the shells (methods run: r²SCAN) used 2.0 vCPU-minutes.", "Of these, the runs added for the analysis of the Fermi level (methods run: r²SCAN) used 2.1 vCPU-minutes.", "A calculation may also rest on runs that weren't added for it."]}}